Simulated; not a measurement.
{"formula": "Cu2CdGeSe2S2", "space_group": "Fmm2", "property": "Pockels effect", "method": {"name": "r²SCAN perturbation theory for χ⁽²⁾, the Raman tensors, the Born charges and the vibrations at Γ, in a clamped cell at 0 K and at low optical frequency", "program": "The DFT code, with our own scripts for combining those by Veithen, Gonze and Ghosez's formula", "known_error": "The error of these figures isn't known, since our tests against measurement counted no such run."}, "notes": ["Copper's filled 3d levels lie too high in r²SCAN, which often makes the gap far too narrow, so the electrons' response may be several times too large.", "The remaining notes are on the crystal's structure and ground state.", "r²SCAN puts Cu's and Ag's filled d levels too high, so such a compound's gap is typically 0.6 to 1.1 eV too narrow, and can close."], "caution": "Some of these results are doubtful; see the notes after them.", "structure": {"cell": {"a": 7.944, "b": 7.976, "c": 10.792}, "sites": [["Cu", "8b", 0.25, 0.25, 0], ["Cd", "4a", 0, 0, 0.228], ["Ge", "4a", 0, 0, 0.7329], ["Se", "8c", 0, 0.2324, 0.8714], ["S", "8d", 0.2248, 0, 0.6024]], "relaxed_in": "r²SCAN", "starting_structure": "a calculated one from the Open Quantum Materials Database"}, "values": {"largest_r_pm_per_V": null, "largest_n3r_pm_per_V": null, "largest_n3r_over_the_permittivity_along_the_field_pm_per_V": null}, "ground_state": {"method": "r²SCAN", "program": "dft", "energy_above_hull_meV_per_atom": 16, "magnetic_order": "none"}, "notes_on_the_results": {"notes": ["This run failed a check, so its figures are only in these notes, as calculated, and aren't given as values. In r²SCAN the least direct gap is only 0.48 eV, under our limit of 0.7 eV, below which a response of third order depends strongly on the gap, and may not be converged.", "The electrons' response keeps r²SCAN's own gap, which is about 0.5 eV on its k-mesh, though a mesh can miss the band edges. The cell is clamped, as above its acoustic resonances, so the part that a piezoelectric strain adds is left out.", "r in pm/V, with its electrons' and its ions' parts in brackets, and x, y and z along a, b and c: r₄₂ = −8.06 (−7.31, −0.75), r₂₃ = −7.30 (−7.80, +0.50), r₅₁ = +5.37 (+3.98, +1.39), r₁₃ = +5.18 (+4.46, +0.72), r₃₃ = +0.98 (+0.74, +0.23), and symmetry gives the rest.", "The largest coefficient for any polarisation of the light and direction of the field is 8.86 pm/V, for light polarised at θ = 53° from z and φ = 90° from x, and a field at θ = 61° from z and φ = 90° from x. The clamped permittivity along that field is 12.5.", "Of that coefficient, taken as positive, the electrons give +8.43 pm/V and the ions +0.43. The ions' largest parts come from the vibrations at 257 cm⁻¹ (+0.88 pm/V, with its kinetic energy 43% on S, 33% on Ge, 13% on Cu and 11% on Se), 340 cm⁻¹ (+0.53 pm/V, with 75% on S and 23% on Ge) and 185 cm⁻¹ (+0.44 pm/V, with 69% on Se, 20% on Cd and 11% on Cu).", "The electrons' refractive index n at low frequency is 3.013 for light polarised along a, 3.090 along b and 3.191 along c. A field E changes the refractive index n by −n³rE/2.", "The product n³r reaches 271 pm/V, for about the same light and field as r.", "The ratio of n³r to the clamped permittivity along the field reaches 21.7 pm/V, for about the same light and field as r."]}, "run_times": {"this_property": ["r²SCAN DFPT Raman tensors and χ⁽²⁾ with their ground state (8 atoms, 4×4×4 k-mesh, 8×8×8 k-mesh for the density and further k-points of its own for the field's response): 10 min on 16 vCPUs (AMD EPYC).", "r²SCAN DFPT Γ-point phonons, permittivity and Born charges with their ground state (8 atoms, 245 k-points, further k-points of its own for the field's response): 1.8 min on 16 vCPUs (AMD EPYC).", "Together these used 3.3 vCPU-hours."]}}